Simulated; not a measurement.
{"material": "Ta6Zn7", "space_group": "R-3m (166)", "method": "Plane-wave PAW DFT in our DFT code, on a perfect, fully ordered crystal, which may really be disordered, or stable only at another pressure or temperature. The main method, r²SCAN, relaxed it at 0 K within its space group, and searched its primitive cell for a lower electronic or magnetic state. Its Fermi surface is in r²SCAN, PBEsol, LAK (the meta-GGA of Lebeda, Aschebrock and Kümmel), HSE06 and r²SCAN with spin–orbit coupling, all from that structure and any moments, with no further search. Spin–orbit coupling is left out unless it's named. The interpolated bands were cut into sheets at a row of energies, for a thermal mean at 295 K, and Chambers's formula was summed over the electrons' semiclassical orbits on them, without magnetic breakdown. Except in any section on phonons, the scattering isn't calculated. Every state is assumed to have either the same mean free path λ or the same relaxation time, whose size then cancels from the weak-field Hall coefficient. In PBEsol and r²SCAN with spin–orbit coupling the sheets are the program's coarser ones, since the run with the usual ones failed. The Hall tensors for assumed scattering in PBEsol and r²SCAN with spin–orbit coupling, at 295 K, and any bands' parts of them, come instead from further runs, in which our own code summed the weak-field limit of Chambers's formula over the sheets' triangles, with no orbits. Those sheets were cut at the usual accuracy, though in PBEsol and r²SCAN with spin–orbit coupling without the program's optional refinement.", "definitions": "The Hall tensor R is that of E = (R B) × J, and is negative for electrons. Its mean is a third of its trace. The Hall density is 1/|eR|, from that mean, and counts the carriers only for a single round pocket. ρλ is the resistivity times an equal path, and its mean is that of the mean conductivity. The Hall mobility is the size of the mean R over the mean resistivity, so in an anisotropic metal it mixes directions. It's left out where the anisotropy is extreme, or puts it above the mobility for every choice of axes. The ballistic conductance is per area of the named plane. x lies along a, y in the plane of a and b, and z at right angles to both.", "tests": "Our tests, as shares of a Hall tensor's largest component (or of 0.5e-10 m³/C, if that is more), for assumed scattering: in the main method, finer meshes and sheets moved about 4,000 metals' tensors at 0 K by a median 0.3%, about one in 100 by over 10%, and the worst by 56%. Our own sum over the triangles stands in for the orbits where the usual sheets failed, where ρλ differs over tenfold between directions, or where the tensors at 0 and 295 K lie very far apart. In PBEsol, VASP with BoltzTraP2 repeated 131 cells of up to 8 atoms within a median 2.5% for equal paths and 5% for equal times, though a tenth were over about 20% off, and the worst 73%. The finer settings moved the mean transverse magnetoresistance at 100 T nm by a median 0.3% of itself and up to 20%, where it's over 0.001%. HSE06's k-mesh is twice as coarse as the others', and neither it nor the phonons' meshes were tested.", "lab_check": "Our Hall coefficients missed their lab check, which was fixed beforehand for equal paths. In 15 nonmagnetic compounds at room temperature, two of them silicides and none an aluminide, the main method's differed from the measured ones by a median 59%, with one sign wrong, and 5 of 14 elements' signs were wrong too. For equal times the compounds' differed by 57%, with no sign wrong. With the phonons' own scattering they differed by 39%, with no sign wrong, in the 14 that gave a value. Most of the measurements are of films or were read off figures, and three doubtful ones were left out. Other studies of three of our worst misses, which we looked for only afterwards, differ from those used by up to tenfold and lie nearer to ours, so these figures may overstate our errors up to twofold.", "doubts": ["Some of these results are doubtful; see the notes after them."], "with_the_phonons'_scattering": "Its phonons weren't calculated, so its stability is unchecked too.", "Hall_coefficient_at_295_K_for_assumed_scattering_1e-10_m3_C": {"r²SCAN": {"equal_mean_free_paths": {"field along a": 0.145, "field along c": -30.4, "mean": -10.0}, "equal_relaxation_times": {"field along a": 6.11, "field along c": -19.3, "mean": -2.35}}, "PBEsol": {"equal_mean_free_paths": {"field along a": 1.23, "field along c": -25.7, "mean": -7.76}, "equal_relaxation_times": {"field along a": 4.63, "field along c": -17.1, "mean": -2.62}}, "LAK": {"equal_mean_free_paths": {"field along a": -0.22, "field along c": -32.1, "mean": -10.8}, "equal_relaxation_times": {"field along a": 7.54, "field along c": -23.1, "mean": -2.66}}, "HSE06": {"equal_mean_free_paths": {"field along a": -1.18, "field along c": -33.4, "mean": -11.9}, "equal_relaxation_times": {"field along a": 8.48, "field along c": -16.1, "mean": 0.274}}, "r²SCAN with spin–orbit coupling": {"equal_mean_free_paths": {"field along a": 1.5, "field along c": -35.4, "mean": -10.8}, "equal_relaxation_times": {"field along a": 8.16, "field along c": -22.8, "mean": -2.16}}}, "its_mean_for_equal_paths": {"sign": "All 5 methods with a value have it negative, though they share that assumption.", "range_across_methods_1e-10_m3_C": 4.14, "as_percent_of_their_mean_size": 40.0, "equal_times_give_the_opposite_sign_in": ["HSE06"]}, "from_that_mean": {"r²SCAN": {"sign": "as of electrons", "Hall_density_1e22_per_cm3": 0.622, "Hall_density_per_atom": 0.0949, "Hall_mobility_for_each_nm_of_path_cm2_V_s": 3.33}, "PBEsol": {"sign": "as of electrons", "Hall_density_1e22_per_cm3": 0.804, "Hall_density_per_atom": 0.123, "Hall_mobility_for_each_nm_of_path_cm2_V_s": 2.73}, "LAK": {"sign": "as of electrons", "Hall_density_1e22_per_cm3": 0.575, "Hall_density_per_atom": 0.0878, "Hall_mobility_for_each_nm_of_path_cm2_V_s": 3.53}, "r²SCAN with spin–orbit coupling": {"sign": "as of electrons", "Hall_density_1e22_per_cm3": 0.579, "Hall_density_per_atom": 0.0883, "Hall_mobility_for_each_nm_of_path_cm2_V_s": 3.29}}, "by_band_in_r²SCAN_for_equal_paths": {"about": "The bands near the Fermi level, upwards in energy, but for those with next to no part. Two that a screw axis sticks together on a face of the zone count as one.", "bands": [{"percent_of_the_conductivity": 0.0, "part_of_the_mean_Hall_coefficient_1e-10_m3_C": 0.022}, {"percent_of_the_conductivity": 47.1, "part_of_the_mean_Hall_coefficient_1e-10_m3_C": 11.2}, {"percent_of_the_conductivity": 52.9, "part_of_the_mean_Hall_coefficient_1e-10_m3_C": -21.2}, {"percent_of_the_conductivity": 0.0, "part_of_the_mean_Hall_coefficient_1e-10_m3_C": -0.027}]}, "magnetoresistance": {"about": "The rise of the resistivity in a field, in % and to no finer than 0.001, for equal paths. It depends only on the field times the path. A mean is over fields and currents along x, y and z. These values have no lab check.", "transverse_mean": {"r²SCAN": {"100 T nm": 4.0, "1000 T nm": 96.0}, "PBEsol": {"100 T nm": 3.9, "1000 T nm": 94.0}, "LAK": {"100 T nm": 3.9, "1000 T nm": 94.0}, "HSE06": {"100 T nm": 4.3, "1000 T nm": 100.0}, "r²SCAN with spin–orbit coupling": {"100 T nm": 3.4, "1000 T nm": 92.0}}, "longitudinal_mean": {"r²SCAN": {"100 T nm": 2.0, "1000 T nm": 31.0}, "PBEsol": {"100 T nm": 1.9, "1000 T nm": 30.0}, "LAK": {"100 T nm": 1.7, "1000 T nm": 28.0}, "HSE06": {"100 T nm": 2.0, "1000 T nm": 31.0}, "r²SCAN with spin–orbit coupling": {"100 T nm": 1.4, "1000 T nm": 25.0}}, "in_r²SCAN_at_100_T_nm": {"field along x": {"current along x": 2.4, "current along y": 4.3, "current along z": 2.7}, "field along y": {"current along x": 4.4, "current along y": 2.3, "current along z": 2.7}, "field along z": {"current along x": 5.1, "current along y": 5.1, "current along z": 1.2}}}, "Fermi_surface": {"r²SCAN": {"rho_lambda_1e-16_ohm_m2": {"along a": 36.8, "along c": 22.1, "mean": 30.1}, "mean_speed_1e5_m_s": 3.59, "ballistic_conductance_1e15_S_m2": {"(0001)": 0.292, "(10-10)": 0.216, "(11-20)": 0.215, "(10-11)": 0.221}}, "PBEsol": {"rho_lambda_1e-16_ohm_m2": {"along a": 33.2, "along c": 22.1, "mean": 28.5}, "mean_speed_1e5_m_s": 3.33, "ballistic_conductance_1e15_S_m2": {"(0001)": 0.295, "(10-10)": 0.234, "(11-20)": 0.232, "(10-11)": 0.24}}, "LAK": {"rho_lambda_1e-16_ohm_m2": {"along a": 39.2, "along c": 21.4, "mean": 30.7}, "mean_speed_1e5_m_s": 3.62, "ballistic_conductance_1e15_S_m2": {"(0001)": 0.299, "(10-10)": 0.207, "(11-20)": 0.206, "(10-11)": 0.211}}, "HSE06": {"rho_lambda_1e-16_ohm_m2": {"along a": 45.9, "along c": 21.3, "mean": 33.1}, "mean_speed_1e5_m_s": 4.21, "ballistic_conductance_1e15_S_m2": {"(0001)": 0.295, "(10-10)": 0.183, "(11-20)": 0.182, "(10-11)": 0.187}}, "r²SCAN with spin–orbit coupling": {"rho_lambda_1e-16_ohm_m2": {"along a": 41.0, "along c": 23.3, "mean": 32.7}, "mean_speed_1e5_m_s": 3.41, "ballistic_conductance_1e15_S_m2": {"(0001)": 0.273, "(10-10)": 0.195, "(11-20)": 0.194, "(10-11)": 0.199}}}, "at_0_K": {"Hall_coefficient_1e-10_m3_C": {"r²SCAN": {"equal_mean_free_paths": {"field along a": -1.09, "field along c": -39.3, "mean": -13.8}, "equal_relaxation_times": {"field along a": 5.79, "field along c": -24.8, "mean": -4.42}}}, "largest_change_of_a_component_with_finer_meshes_and_sheets_in_r²SCAN": {"equal_mean_free_paths": {"1e-10_m3_C": 0.005, "percent_of_the_largest_component": 0.0}, "equal_relaxation_times": {"1e-10_m3_C": 0.029, "percent_of_the_largest_component": 0.1}}}, "copper_calculated_likewise": {"Hall_coefficient_at_295_K_1e-10_m3_C": {"with_the_phonons'_scattering": {"r²SCAN": -0.399, "PBEsol": -0.389, "RPBE": -0.477}, "equal_mean_free_paths": {"r²SCAN": -0.357, "PBEsol": -0.358, "LAK": -0.35, "HSE06": -0.375}, "equal_relaxation_times": {"r²SCAN": -0.452, "PBEsol": -0.453, "LAK": -0.444, "HSE06": -0.472}}, "transverse_magnetoresistance_at_100_T_nm_percent": {"r²SCAN": 0.027, "PBEsol": 0.027, "LAK": 0.027, "HSE06": 0.028}}, "structure_in_r²SCAN": {"conventional_cell": {"lengths_A": [5.016, 5.016, 27.3061], "angles_deg": [90.0, 90.0, 120.0]}, "primitive_vectors_A": [[2.508, 1.448, 9.102], [-2.508, 1.448, 9.102], [0.0, -2.896, 9.102]], "fractional_sites": [["Ta", 0.1649, 0.1649, 0.1649], ["Ta", 0.8351, 0.8351, 0.8351], ["Ta", 0.3506, 0.3506, 0.3506], ["Ta", 0.6494, 0.6494, 0.6494], ["Ta", 0.4545, 0.4545, 0.4545], ["Ta", 0.5455, 0.5455, 0.5455], ["Zn", 0.0, 0.0, 0.0], ["Zn", 0.9059, 0.4136, 0.9059], ["Zn", 0.9059, 0.9059, 0.4136], ["Zn", 0.4136, 0.9059, 0.9059], ["Zn", 0.0941, 0.5864, 0.0941], ["Zn", 0.5864, 0.0941, 0.0941], ["Zn", 0.0941, 0.0941, 0.5864]]}, "notes_on_the_results": {"doubts": ["In HSE06 the program warned of a possible lower state, with a gap or unpaired spins, though true metals can get that warning too. None was searched for."]}, "run_times": ["r²SCAN relaxation of the crystal, with a search for lower electronic states, in our DFT code (13 atoms): 781 s on 32 vCPUs (AMD EPYC).", "r²SCAN Fermi sheets at 295 K, with their orbits in a magnetic field, in our DFT code (13 atoms): 457 s on 16 vCPUs (Intel Xeon).", "r²SCAN Fermi sheets at 0 K, with their orbits in a magnetic field, in our DFT code, 2 runs (13 atoms): 58 to 221 s each on 16 vCPUs (AMD EPYC, Intel Xeon).", "PBEsol Fermi sheets at 295 K, with their orbits in a magnetic field, in our DFT code, in which at least one calculation stopped for want of memory: 322 s on 16 vCPUs (AMD EPYC).", "PBEsol Fermi sheets at 295 K, with their orbits in a magnetic field, in our DFT code (13 atoms): 75 s on 16 vCPUs (Intel Xeon).", "LAK Fermi sheets at 295 K, with their orbits in a magnetic field, in our DFT code (13 atoms): 242 s on 16 vCPUs (AMD EPYC).", "HSE06 Fermi sheets at 295 K, with their orbits in a magnetic field, in our DFT code (13 atoms): 828 s on 16 vCPUs (Intel Xeon).", "r²SCAN with spin–orbit coupling Fermi sheets at 295 K, with their orbits in a magnetic field, in our DFT code, in which at least one calculation stopped for want of memory: 343 s on 16 vCPUs (AMD EPYC).", "r²SCAN with spin–orbit coupling Fermi sheets at 295 K, with their orbits in a magnetic field, in our DFT code (13 atoms): 259 s on 16 vCPUs (Intel Xeon).", "PBEsol Fermi sheets at 295 K, for the sum over their triangles, in our DFT code (13 atoms): 142 s on 16 vCPUs (Intel Xeon).", "r²SCAN with spin–orbit coupling Fermi sheets at 295 K, for the sum over their triangles, in our DFT code (13 atoms): 351 s on 16 vCPUs (Intel Xeon)."]}